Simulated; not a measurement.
{"material": "amorphous Si₀.₈Sr₀.₂O₁.₈ on SiGe", "family": "amorphous insulators on silicon, germanium and other cubic channels", "design": {"channel": "SiGe", "host": "Si", "guest": "Sr", "share": 0.2, "nitrogen": 0}, "what": "one cell of amorphous Si₀.₈Sr₀.₂O₁.₈", "formula": "Sr8O72Si32", "method": "Quenched from the melt with the learned potential PET-MAD, which also gave the vibrations, and relaxed with its cell in r²SCAN (our DFT code). The gap with vibrations is from one snapshot, so its difference from the gap at rest is noisy. A gap is at Γ. It passes over one filled level for every 20 anions, and up to as many empty ones that are spread over fewer than ten atoms. The optical permittivity is from r²SCAN in VASP.", "check_against_measurements": {"summary": "This method failed its check, against internal photoemission from one group on 12 channels and photoemission from seven groups on silicon. Between channels, a change in the insulator's conduction edge over the channel's valence edge was 0.68 eV off (root mean square), where 0.5 was allowed and predicting no change gives 0.70. A change of insulator was 0.69 eV off for electrons, against 0.64, and 0.87 for holes, against 0.92. Without silica, both were about twice as far off as predicting no change. Against internal photoemission, the conduction edges of insulators other than silica lay 0.5 eV too low on silicon, on average, and 0.5 eV too high on germanium. Barriers for holes were 0.7 eV too high on average, and Al₂O₃'s and HfO₂'s on silicon 0.9 to 2.3 eV too high. Nine of the alloy channels weren't compared, SiGe among them. The channel's gap, which the barrier for electrons subtracts, is unchecked, as are the density, the permittivity and the bonds.", "properties": {}}, "caveats": ["By our own rule, a cell is partly crystallised if its cations' strongest Bragg peak is over half a perfect crystal's. Glassy ones have 0.15 to 0.4 of it, and some lie between.", "The hybrid's gaps of these glasses can miss those of real films by about 2 eV either way. Silica's is 9.9 eV against a measured 8.9 (Afanas'ev and Stesmans, 2000)."], "quench_ps": 13.8, "partly_crystallised": false, "density_g_cm3": 2.665, "optical_permittivity_zz": 2.304, "gap_ev": {"r2scan": 4.774, "hse06": 5.813, "dielectric_dependent_pbe0": 8.378, "dielectric_dependent_pbe0_with_vibrations": 7.87}, "cations": {"Si": {"anions_around": 4.0, "median_bond_angstrom": 1.627}, "Sr": {"anions_around": 5.625, "median_bond_angstrom": 2.577}}, "largest_force_left_ev_angstrom": 0.039, "structure_from_learned_potential": {"lattice_angstrom": [[11.921, 0.0, 0.0], [0.0, 11.921, 0.0], [0.0, 0.0, 11.921]], "sites_fractional": [["O", 0.3589, 0.2096, 0.3244], ["O", 0.8887, 0.1249, 0.615], ["O", 0.5837, 0.8892, 0.1357], ["O", 0.5258, 0.6801, 0.0915], ["Si", 0.1676, 0.127, 0.7378], ["Si", 0.6983, 0.1335, 0.3504], ["Si", 0.8591, 0.3183, 0.4001], ["Si", 0.2121, 0.9756, 0.1158], ["O", 0.3418, 0.3567, 0.0725], ["O", 0.8211, 0.7133, 0.6897], ["O", 0.1435, 0.3109, 0.0011], ["Si", 0.555, 0.27, 0.6626], ["O", 0.486, 0.0285, 0.2884], ["O", 0.8265, 0.8254, 0.4985], ["O", 0.6795, 0.8879, 0.6686], ["Sr", 0.9077, 0.9848, 0.4114], ["Si", 0.4384, 0.6357, 0.1906], ["O", 0.9642, 0.854, 0.1288], ["O", 0.8213, 0.1974, 0.3419], ["Si", 0.8604, 0.1396, 0.9359], ["O", 0.2551, 0.0867, 0.1829], ["Si", 0.8464, 0.4058, 0.1876], ["O", 0.4581, 0.1855, 0.7128], ["Si", 0.3096, 0.7942, 0.5175], ["O", 0.485, 0.0024, 0.8318], ["O", 0.0996, 0.6789, 0.1866], ["Si", 0.211, 0.3924, 0.0861], ["O", 0.3064, 0.9308, 0.0388], ["O", 0.3604, 0.6871, 0.8174], ["O", 0.7652, 0.5157, 0.729], ["O", 0.1312, 0.2496, 0.7859], ["O", 0.9581, 0.23, 0.9306], ["O", 0.6058, 0.6438, 0.417], ["Si", 0.0604, 0.3114, 0.2735], ["O", 0.0037, 0.6443, 0.8773], ["O", 0.4475, 0.7913, 0.4981], ["O", 0.9938, 0.862, 0.916], ["O", 0.5252, 0.3299, 0.5503], ["O", 0.5585, 0.3336, 0.0038], ["Si", 0.4095, 0.1126, 0.8214], ["Si", 0.6917, 0.3184, 0.0053], ["Si", 0.7932, 0.2232, 0.629], ["O", 0.4757, 0.1892, 0.1361], ["Sr", 0.0543, 0.7462, 0.5213], ["O", 0.8191, 0.3019, 0.7385], ["O", 0.1939, 0.1215, 0.6051], ["O", 0.2714, 0.7002, 0.6121], ["O", 0.7373, 0.7207, 0.1578], ["Si", 0.8463, 0.5867, 0.6427], ["O", 0.5897, 0.2176, 0.323], ["Si", 0.2528, 0.6798, 0.7451], ["Si", 0.7314, 0.3977, 0.7822], ["Sr", 0.8026, 0.674, 0.345], ["O", 0.2425, 0.0458, 0.4056], ["O", 0.9841, 0.7981, 0.3353], ["O", 0.6046, 0.8597, 0.3603], ["O", 0.4439, 0.7327, 0.2873], ["Si", 0.1923, 0.6478, 0.0924], ["Si", 0.4739, 0.1633, 0.2674], ["O", 0.9784, 0.5594, 0.6781], ["Sr", 0.5631, 0.4443, 0.3918], ["Si", 0.0563, 0.8043, 0.2233], ["O", 0.9544, 0.3179, 0.1869], ["Si", 0.7957, 0.8337, 0.6283], ["O", 0.8416, 0.5709, 0.5129], ["O", 0.9938, 0.3411, 0.3925], ["O", 0.1504, 0.775, 0.7745], ["Sr", 0.5381, 0.9865, 0.5677], ["O", 0.6649, 0.1813, 0.6499], ["O", 0.7378, 0.1938, 0.9647], ["O", 0.0221, 0.4269, 0.8536], ["Si", 0.6332, 0.7666, 0.0907], ["Si", 0.08, 0.7602, 0.889], ["O", 0.8077, 0.3102, 0.5243], ["O", 0.7984, 0.4128, 0.3214], ["Si", 0.5267, 0.747, 0.3928], ["O", 0.8734, 0.5254, 0.1432], ["O", 0.1815, 0.5193, 0.0491], ["O", 0.1668, 0.7348, 0.9895], ["Si", 0.4407, 0.2712, 0.0344], ["Si", 0.2423, 0.1355, 0.3069], ["Sr", 0.8181, 0.6298, 0.9871], ["Si", 0.0658, 0.304, 0.8916], ["Si", 0.9863, 0.9423, 0.0286], ["Si", 0.1949, 0.007, 0.5267], ["O", 0.6947, 0.0684, 0.4649], ["O", 0.7435, 0.4133, 0.9188], ["O", 0.224, 0.7751, 0.4204], ["O", 0.6607, 0.7832, 0.9591], ["Si", 0.0501, 0.5437, 0.7914], ["O", 0.2775, 0.0817, 0.801], ["O", 0.1632, 0.3796, 0.2149], ["Si", 0.593, 0.9481, 0.2568], ["O", 0.3201, 0.6646, 0.1266], ["O", 0.8816, 0.0311, 0.0166], ["O", 0.0981, 0.0148, 0.0445], ["O", 0.6041, 0.3577, 0.7588], ["Si", 0.9295, 0.037, 0.7144], ["O", 0.2952, 0.9226, 0.5744], ["O", 0.4066, 0.1981, 0.9275], ["O", 0.1595, 0.8921, 0.2127], ["O", 0.7006, 0.0352, 0.252], ["Sr", 0.4203, 0.8126, 0.9474], ["O", 0.8431, 0.0765, 0.8155], ["O", 0.1805, 0.5615, 0.7628], ["Sr", 0.6751, 0.9528, 0.8593], ["O", 0.4606, 0.5144, 0.2366], ["O", 0.0555, 0.0506, 0.7593], ["O", 0.0723, 0.9546, 0.5229], ["O", 0.8984, 0.911, 0.6852], ["O", 0.1185, 0.1943, 0.3098], ["O", 0.7429, 0.3406, 0.1268]]}, "structure_after_r2scan": {"lattice_angstrom": [[11.581, 0.211, 0.324], [0.211, 11.957, 0.242], [0.324, 0.242, 12.401]], "sites_fractional": [["O", 0.343, 0.2012, 0.3038], ["O", 0.9103, 0.1501, 0.6214], ["O", 0.6191, 0.8994, 0.1454], ["O", 0.524, 0.7045, 0.1018], ["Si", 0.1761, 0.128, 0.7326], ["Si", 0.6679, 0.1237, 0.3825], ["Si", 0.8437, 0.31, 0.4034], ["Si", 0.2217, 0.9606, 0.1105], ["O", 0.3384, 0.3451, 0.0762], ["O", 0.8513, 0.7306, 0.6825], ["O", 0.1541, 0.3109, 0.9837], ["Si", 0.5645, 0.2813, 0.6653], ["O", 0.487, 0.0223, 0.2798], ["O", 0.8305, 0.8553, 0.5043], ["O", 0.671, 0.8744, 0.6797], ["Sr", 0.9261, 0.993, 0.392], ["Si", 0.4364, 0.6398, 0.1927], ["O", 0.958, 0.8638, 0.1339], ["O", 0.7956, 0.1832, 0.3899], ["Si", 0.8647, 0.1483, 0.934], ["O", 0.2627, 0.062, 0.1821], ["Si", 0.8303, 0.3875, 0.1863], ["O", 0.471, 0.1994, 0.73], ["Si", 0.3, 0.7936, 0.5144], ["O", 0.4969, 0.0015, 0.8291], ["O", 0.0845, 0.6738, 0.1765], ["Si", 0.2036, 0.3824, 0.0774], ["O", 0.3215, 0.9173, 0.0335], ["O", 0.3778, 0.7104, 0.7859], ["O", 0.7663, 0.5371, 0.723], ["O", 0.1371, 0.2513, 0.7772], ["O", 0.965, 0.2353, 0.9288], ["O", 0.5971, 0.6274, 0.4152], ["Si", 0.0388, 0.2829, 0.2563], ["O", 0.0052, 0.6483, 0.8773], ["O", 0.4413, 0.7828, 0.495], ["O", 0.9952, 0.8626, 0.9263], ["O", 0.5273, 0.3356, 0.5555], ["O", 0.5494, 0.3353, 0.9871], ["Si", 0.4188, 0.1154, 0.827], ["Si", 0.6861, 0.3301, 0.9971], ["Si", 0.8112, 0.2498, 0.6345], ["O", 0.4892, 0.1861, 0.1315], ["Sr", 0.0414, 0.7462, 0.5163], ["O", 0.8329, 0.3265, 0.7365], ["O", 0.2021, 0.1211, 0.603], ["O", 0.2555, 0.7011, 0.6081], ["O", 0.7419, 0.7044, 0.1631], ["Si", 0.8627, 0.6015, 0.6442], ["O", 0.576, 0.2126, 0.3206], ["Si", 0.2589, 0.6906, 0.7389], ["Si", 0.7326, 0.4175, 0.777], ["Sr", 0.7929, 0.689, 0.3572], ["O", 0.2339, 0.0427, 0.4056], ["O", 0.9806, 0.7983, 0.3315], ["O", 0.6053, 0.838, 0.3528], ["O", 0.4301, 0.723, 0.2948], ["Si", 0.1895, 0.6409, 0.0903], ["Si", 0.4706, 0.1571, 0.2583], ["O", 0.9941, 0.564, 0.6829], ["Sr", 0.5472, 0.4339, 0.3855], ["Si", 0.0498, 0.7999, 0.2174], ["O", 0.9241, 0.278, 0.1859], ["Si", 0.799, 0.8495, 0.6309], ["O", 0.8691, 0.5976, 0.5175], ["O", 0.9812, 0.3228, 0.373], ["O", 0.1549, 0.784, 0.7799], ["Sr", 0.5029, 0.9618, 0.6115], ["O", 0.6847, 0.1995, 0.6538], ["O", 0.7405, 0.2066, 0.9672], ["O", 0.0293, 0.4328, 0.8528], ["Si", 0.6457, 0.7728, 0.0992], ["Si", 0.0831, 0.7602, 0.8921], ["O", 0.8182, 0.3354, 0.5284], ["O", 0.7753, 0.391, 0.3161], ["Si", 0.5175, 0.7344, 0.3902], ["O", 0.8889, 0.4977, 0.1463], ["O", 0.1807, 0.5141, 0.0515], ["O", 0.1721, 0.7257, 0.985], ["Si", 0.441, 0.2617, 0.0319], ["Si", 0.2348, 0.1167, 0.2961], ["Sr", 0.8268, 0.6128, 0.0042], ["Si", 0.0739, 0.3065, 0.883], ["Si", 0.9893, 0.9448, 0.0299], ["Si", 0.189, 0.0106, 0.5288], ["O", 0.6146, 0.0683, 0.488], ["O", 0.739, 0.4257, 0.9097], ["O", 0.2173, 0.7846, 0.421], ["O", 0.678, 0.7864, 0.9707], ["Si", 0.0599, 0.5509, 0.7938], ["O", 0.2889, 0.0839, 0.7936], ["O", 0.1389, 0.3548, 0.1951], ["Si", 0.604, 0.9434, 0.2663], ["O", 0.315, 0.6584, 0.1308], ["O", 0.8851, 0.0382, 0.0128], ["O", 0.1073, 0.0077, 0.0432], ["O", 0.6078, 0.3757, 0.7496], ["Si", 0.9352, 0.0525, 0.7146], ["O", 0.2881, 0.9187, 0.5721], ["O", 0.4047, 0.1831, 0.9382], ["O", 0.1636, 0.874, 0.2027], ["O", 0.7091, 0.0252, 0.2941], ["Sr", 0.4368, 0.8015, 0.9339], ["O", 0.8492, 0.0954, 0.8176], ["O", 0.1962, 0.5704, 0.7741], ["Sr", 0.6976, 0.9481, 0.8536], ["O", 0.4693, 0.5157, 0.2264], ["O", 0.0639, 0.0498, 0.7585], ["O", 0.0616, 0.9652, 0.5329], ["O", 0.8807, 0.9352, 0.6957], ["O", 0.0992, 0.163, 0.2897], ["O", 0.7216, 0.3572, 0.1163]]}, "run_times": ["r²SCAN and HSE06 on the channel's crystal in our DFT code (8 atoms): 40 s on 16 vCPUs (AMD EPYC).", "melt, quench and vibrations of the glass with PET-MAD, 6 runs (112 atoms): 2,653 to 2,902 s each on 4 vCPUs (AMD EPYC).", "r²SCAN relaxation of the glass in our DFT code, 6 runs (112 atoms): 242 to 534 s each on 16 vCPUs (AMD EPYC, Intel Xeon).", "levels of the glass in our DFT code, once with HSE06 and twice with dielectric-dependent PBE0, 6 runs (112 atoms): 227 to 497 s each on 16 vCPUs (AMD EPYC, Intel Xeon).", "melt and quench of the insulator on the channel with PET-MAD, 10 runs (230 atoms): 450 to 1,558 s each on 16 vCPUs (AMD EPYC, Intel Xeon).", "r²SCAN relaxation of the stack in our DFT code, 10 runs (230 atoms): 196 to 459 s each on 16 vCPUs (AMD EPYC, Intel Xeon)."]}